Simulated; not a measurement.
{"formula": "MoBr3", "space_group": "P6_3/mcm", "property": "lattice thermal conductivity", "of": {"temperature_K": 300}, "method": {"name": "the phonons' Boltzmann equation with three-phonon, four-phonon and isotope scattering but none by spins, and wave-like tunnelling between branches, on forces from r²SCAN+U+rVV10", "program": "The DFT code, phono3py 4.13 and FourPhonon 1.3, with our own scripts for the force constants", "known_error": "In our test of r²SCAN+rVV10 near 300 K on 14 crystals of layers or chains, and none of molecules, it was typically a factor of 1.4 from the measured value, and mostly too high. None of those was a metal or a magnet, or held hydrogen."}, "notes": ["The conductivity is a mean over directions, for the perfect lattice as it is at 0 K, whether or not that survives to this temperature.", "The force constants were fitted to the forces in 40 randomly displaced supercells, with Born charges found by perturbation theory with PBEsol+U, on the crystal as relaxed in that, with a U of 4.38 eV on Mo.", "Across weak bonds the value is the least sure: in three layered crystals, other random supercells moved it by 11 to 24%, and the ratio of the best direction to the worst by up to 37%.", "The strongest bonds set the cubic forces' share, which says little of a loosely held atom.", "The carriers' medians are weighted by the heat that each mode carries, and that of the free path needn't be the product of the other two. These medians follow whichever modes still carry the heat, so more scattering can raise them.", "The carriers' speed along a direction is only its part that way, and the figures that name no direction are of the mean.", "Branches are counted from the lowest at each wavevector.", "The phonons' mesh has 1,331 wavevectors, and a listed mode's share of the heat is that of all its equivalent wavevectors together. The modes nearest Γ also stand for the longer waves that the mesh misses, so their shares, and those of the lowest frequencies, depend on the mesh. The four-phonon rates are sampled at random, so the lifetime and share of a mode that is scattered mostly that way can be far off.", "Tunnelling between branches is in the conductivity, and is left out of the shares of the heat and of the medians.", "The grains' walls are taken to scatter every phonon. The values by axis within one grain include tunnelling.", "The heat capacity and the diffusivity too are the vibrations' alone.", "Wavevectors q are in the reciprocal axes of the conventional cell.", "The remaining notes are on the crystal's structure and ground state.", "A real form can lie above another if it is made at high pressure or temperature. DFT can also misrank two forms, as r²SCAN puts rutile above anatase, and hcp Co above bcc.", "r²SCAN+U+rVV10 can choose the wrong magnetic order, or give one to a crystal that really has none."], "caution": "Some of these results are doubtful; see the notes after them.", "structure": {"cell": {"a": 6.558, "c": 6.422}, "sites": [["Mo", "2b", 0, 0, 0], ["Br", "6g", 0.3158, 0, 0.25]], "relaxed_in": "r²SCAN+U+rVV10 (U = 2.7 eV on Mo)", "starting_structure": "a measured one from the Crystallography Open Database"}, "values": {"conductivity_W_per_m_K": 5.1, "conductivity_by_axis_W_per_m_K": {"a": 0.73, "b": 0.73, "c": 14}, "isotopically_pure_conductivity_W_per_m_K": 5.4, "conductivity_in_100_nm_grains_W_per_m_K": 3.7, "conductivity_by_axis_within_one_100_nm_grain_W_per_m_K": {"a": 0.59, "b": 0.59, "c": 9.8}, "frequency_below_which_heat_is_carried_in_100_nm_grains_cm-1": {"50%": 49, "90%": 218}, "percent_of_heat_by_the_lowest_three_branches_in_100_nm_grains": 46, "lattice_thermal_diffusivity_mm2_per_s": 3.9, "isochoric_heat_capacity_MJ_per_m3_K": 1.33, "heat_carriers": {"median_free_path_nm": 30, "median_speed_km_per_s": 2.7, "median_lifetime_ps": 11, "percent_of_heat_capacity_that_carries_half_the_heat": 2.7}, "heat_carriers_along_the_best_direction": {"median_speed_km_per_s": 2.8, "median_lifetime_ps": 11, "percent_of_heat_capacity_that_carries_half_the_heat": 2.1}, "heat_carriers_along_the_worst_direction": {"median_speed_km_per_s": 0.89, "median_lifetime_ps": 11, "percent_of_heat_capacity_that_carries_half_the_heat": 0.89}, "frequency_below_which_heat_is_carried_cm-1": {"50%": 39, "90%": 209}, "percent_of_heat_by_frequency_cm-1": {"0 to 25": 30, "25 to 50": 31, "50 to 75": 13, "75 to 100": 7, "100 to 125": 1, "125 to 150": 1, "150 to 175": 3, "175 to 200": 2, "200 to 225": 7, "over 225": 5}, "percent_of_heat_by_branch": {"1": 23, "2": 15, "3": 19, "4": 6, "5": 2, "6": 8, "7 to 24": 26}, "modes_that_carry_the_most_heat": [{"branch": 3, "at": "q = (1/11, 0, 1/11)", "equivalent_wavevectors": 12, "frequency_cm-1": 17, "speed_km_per_s": 3.3, "lifetime_ps": 74, "percent_of_heat": 4.0}, {"branch": 1, "at": "q = (2/11, 1/11, 1/11)", "equivalent_wavevectors": 24, "frequency_cm-1": 18, "speed_km_per_s": 3.0, "lifetime_ps": 35, "percent_of_heat": 2.3}, {"branch": 3, "at": "q = (1/11, 0, 2/11)", "equivalent_wavevectors": 12, "frequency_cm-1": 33, "speed_km_per_s": 3.4, "lifetime_ps": 45, "percent_of_heat": 2.1}, {"branch": 1, "at": "q = (3/11, 2/11, 1/11)", "equivalent_wavevectors": 24, "frequency_cm-1": 20, "speed_km_per_s": 2.8, "lifetime_ps": 37, "percent_of_heat": 2.0}, {"branch": 1, "at": "q = (3/11, 1/11, 1/11)", "equivalent_wavevectors": 24, "frequency_cm-1": 19, "speed_km_per_s": 2.9, "lifetime_ps": 33, "percent_of_heat": 1.9}, {"branch": 1, "at": "q = (4/11, 1/11, 1/11)", "equivalent_wavevectors": 24, "frequency_cm-1": 20, "speed_km_per_s": 2.8, "lifetime_ps": 36, "percent_of_heat": 1.8}, {"branch": 1, "at": "q = (4/11, 2/11, 1/11)", "equivalent_wavevectors": 24, "frequency_cm-1": 20, "speed_km_per_s": 2.7, "lifetime_ps": 36, "percent_of_heat": 1.8}, {"branch": 3, "at": "q = (1/11, 1/11, 2/11)", "equivalent_wavevectors": 12, "frequency_cm-1": 33, "speed_km_per_s": 3.3, "lifetime_ps": 38, "percent_of_heat": 1.5}], "heat_capacity_weighted_anharmonic_linewidth_percent_of_frequency": 1.2, "cubic_forces_at_classical_thermal_displacements_percent_of_harmonic": 19, "four_phonon_percent_of_heat_carrying_phonons_scattering": 26, "tunnelling_percent_of_conductivity": 1}, "ground_state": {"method": "r²SCAN+U+rVV10", "program": "dft", "energy_above_hull_meV_per_atom": 31, "magnetic_order": "antiferromagnetic"}, "notes_on_the_results": {"notes": ["The forces are those of the antiferromagnetic state that was calculated, at 0 K. Its spins then have less symmetry than the crystal, so the fit averages the force constants over their domains, and misses the harmonic forces by 0.9%. Heat that the spins carry is left out, and so is their scattering of phonons. That scattering would lower the lattice's part, above all where the spins are disordered. In our test at 300 K, MnF₂, MnO and MnTe, and NiO and Fe₂O₃ with a U, came out at 0.7 to 1.4 times their measured conductivities, but Cr₂O₃ at 3.4 times.", "The conductivity would be 45% higher without four-phonon scattering, and 3% lower in the relaxation-time approximation.", "Our own correction for the longest sound waves, which phono3py's mesh samples poorly, gives 3% of the conductivity.", "By the fitted force constants, the lowest optical mode at Γ is 50 cm⁻¹, moving the atoms mostly perpendicular to c, with 100% of its kinetic energy on Br; and the lowest mode of the waves that double the cell, at M, is 12 cm⁻¹, moving the atoms mostly along c, with 71% of its kinetic energy on Br and 29% on Mo. Under 40 cm⁻¹ the fit can be off by tens of cm⁻¹, and can hide a weak instability. A mode can be low because its atoms are heavy, so these shares needn't show which atom is held most loosely.", "A separate calculation of its harmonic spectrum, by frozen waves, found no imaginary mode at its own wavevectors.", "The remaining notes are on the crystal's structure and ground state.", "The crystal's relaxation began in space group Pmmn with 16 atoms in the primitive cell, and ended within 0.03 Å of the higher symmetry of space group P6_3/mcm.", "The crystal lies 31 meV per atom above another structure of this formula, one built by analogy with a form of CrBr₃, in space group R-3.", "A U works against bonds between atoms of Mo or W, and favours moments in their place. In this crystal, atoms of Mo or W have moments, and their polyhedra share edges or faces. Not all such neighbours really bond. But if these do, their moments, their couplings and the gap may be false, and a form with shorter bonds may be more stable.", "The gap in r²SCAN+U+rVV10 may be too narrow, but a U on Mo or W can also open a gap in a crystal that is really a metal."]}, "run_times": {"this_property": ["Drawing of randomly displaced supercells: 1 s on 4 vCPUs (AMD EPYC).", "r²SCAN+U+rVV10 single point, 44 runs (spin-polarised): from 10 s (48 atoms, 2 k-points) to 54 s (80 atoms, 6 k-points) on 16 vCPUs (AMD EPYC), summing to 17 min.", "PBEsol+U single point, 2 runs (spin-polarised): 17 s (16 atoms, 18 k-points) and 17 s (8 atoms, 144 k-points) on 4 vCPUs (AMD EPYC).", "PBEsol+U relaxation, 2 runs (16 atoms, spin-polarised): 15 s (18 k-points, 7 steps) and 17 s (72 k-points, 2 steps) on 16 vCPUs (AMD EPYC).", "PBEsol+U single point with band energies (8 atoms, 144 k-points, bands at 79 k-points, spin-polarised): 11 s on 16 vCPUs (AMD EPYC).", "PBEsol+U single point with band energies, 3 runs (8 atoms, 144 k-points, spin-polarised): from 17 s (bands at 12 k-points) to 19 s (bands at 22 k-points) on 4 vCPUs (AMD EPYC), summing to 55 s.", "PBEsol+U DFPT permittivity and Born charges with their ground state (8 atoms, 36 k-points, further k-points of its own for the field's response, spin-polarised): 26 s on 16 vCPUs (AMD EPYC).", "phono3py and FourPhonon, phonon Boltzmann transport with three-phonon scattering and randomly sampled four-phonon processes, after a fit of force constants to given forces (8 atoms, 1,331 three-phonon q-points): 3.5 min on 16 vCPUs (AMD EPYC).", "Together these used 5.9 vCPU-hours."]}}